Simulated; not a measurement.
{"material": "amorphous SiO₂/largely crystalline HfO₂ with an oxide layer of 75% Ti and 25% V", "family": "dipole layers between amorphous silica and largely crystalline hafnia", "design": {"dopant": "V", "codopant": "Ti", "share": 75}, "added_cations_1e14_per_cm2": {"Ti": 5.44, "V": 1.81}, "method": "Learned potentials made this structure. NEP89 quenched the two films, and PET-MAD relaxed them, and then, with every mass set to 25 u, melted the middle of the stack at 5000 K, held it at 3200 K for 4.5 ps, cooled it to 1400 K in 9 ps and then to 100 K, and relaxed it. r²SCAN at 500 eV (PAW, Γ point, dipole correction) then relaxed it for up to 12 steps, towards 0.12 eV/Å. Atoms tagged 0 stayed where the potentials put them, and those tagged 2 moved as one body. The undoped stacks' and crystalline oxides' values were calculated beforehand in the DFT code, with the same PAW files. A threshold shift is the vacuum step of a blank, which is the same stack with a layer of HfO₂, less this stack's.", "check_against_measurements": "This method missed its check: for six elements, differences between mean shifts were 0.32 V off, where 0.25 was allowed and predicting no change gives 0.44. That supports a large change's direction, and not its size. The other quantities are unchecked. Measured with Ti alone, in other stacks: about +0.25 V for 1 nm of its oxide (Maeng et al., Applied Physics Letters 96, 082905, 2010). No measured shift was compared for V.", "limits": "There is no silicon channel, gate metal or fixed charge, and the layer was put at the interface by hand. The potentials have no explicit long-range electrostatics. PET-MAD's energies favour large dipoles more than r²SCAN's do, so it probably exaggerates differences between layers. The slab's free faces can set its gap. The melt's height is fixed by an assumed volume for each oxide, which the added thickness mostly repeats.", "note": "This is one small glass. Its step scatters from glass to glass by 0.6 to 1.2 V, depending on the layer, so only the mean of many is a prediction. A state's shares are as the DFT code divides it among the atoms, and another division would give other shares.", "zero_of_the_shifts": "The blank only adds HfO₂ to HfO₂, which should shift nothing, yet its vacuum step lies 0.26 ± 0.05 V from that of the stack with no layer, for an unknown cause. So the zero of these shifts is unsure by about that much, and those from the blank were mostly more negative than the measured ones. This layer's mean shift is negative from the blank and positive from the stack with no layer, so the calculation doesn't show which way it moves a threshold.", "threshold_shift_of_all_cells_V": {"mean": -0.18, "standard_error": 0.066, "cells": 126, "mean_from_the_stack_with_no_layer": 0.095}, "r2SCAN": {"vacuum_step_hafnia_less_silica_eV": -1.323, "slab_gap_eV": 2.26, "highest_filled_state_shares": {"O": 0.94, "Si": 0.0, "Hf": 0.04, "Ti": 0.01, "V": 0.0}, "lowest_empty_state_shares": {"O": 0.25, "Si": 0.01, "Hf": 0.02, "Ti": 0.08, "V": 0.65}, "threshold_shift_V": 0.776, "largest_force_left_eV_per_angstrom": 0.786, "dopants": {"Ti": {"effective_coordination_number": 4.16, "oxygen_bond_angstrom": 1.854, "share_of_its_oxygens_on_Si": 0.27, "share_of_its_oxygens_on_Hf": 0.55}, "V": {"effective_coordination_number": 3.41, "oxygen_bond_angstrom": 1.701, "share_of_its_oxygens_on_Si": 0.29, "share_of_its_oxygens_on_Hf": 0.43}}, "Si_O_Si_bridges": 43, "oxygens_on_one_Si": 10, "O_O_bonds": 0}, "structure_from_the_learned_potentials": {"cell_angstrom": [10.5, 10.5, 29.0], "elements": "O O Si Si O O O O O Si O O O Si Si Si O O Si O Si O O Si O Si O Si O O O O O O O Si Si O Si O Si Si Si O O O Si Si O Si O O O O Si O O Si O O O O O O Si O O O O O Si O Hf O O O O Hf Hf Hf O O O O O Hf O Hf O Hf O O O O Hf Hf O O Hf O O O Hf Hf Hf O O O O Hf O O Hf O O Hf Hf O O O O O O O O Hf O Hf O O O O Hf O O O Hf Hf O Hf O O Hf O O O Ti O Ti O O O V O O Ti O O O Ti V O Ti Ti O O O O O", "tags": "0101110001010011111010110011101101100000001000010100000110111011010100112212122211112121211122221212111212221122211211221221111211121221222112121111111111111111111111111", "positions_angstrom": [[4.548, 9.423, 6.182], [9.886, 3.503, 9.208], [1.286, 8.733, 8.792], [0.574, 2.48, 9.647], [3.939, 1.55, 13.516], [3.996, 0.046, 9.916], [8.358, 1.677, 8.353], [8.595, 7.397, 7.646], [8.01, 4.345, 7.458], [3.927, 6.496, 10.109], [7.079, 8.586, 5.693], [0.146, 1.443, 10.816], [4.397, 6.359, 8.569], [4.321, 5.8, 7.073], [4.661, 9.382, 10.855], [3.33, 0.062, 13.236], [8.788, 8.532, 10.053], [8.844, 6.087, 12.484], [9.112, 5.115, 11.218], [0.946, 1.65, 8.335], [9.321, 7.294, 9.114], [2.76, 8.645, 8.104], [6.025, 1.511, 9.592], [4.743, 2.484, 12.483], [8.089, 6.135, 5.467], [7.242, 4.876, 6.113], [6.226, 9.128, 10.524], [4.393, 1.59, 9.626], [4.489, 9.728, 12.43], [6.336, 0.711, 5.211], [3.838, 8.04, 10.531], [2.478, 5.84, 10.284], [6.229, 2.314, 7.25], [7.793, 8.634, 12.594], [4.845, 3.95, 13.129], [0.662, 1.818, 6.724], [0.393, 9.435, 6.117], [3.767, 2.085, 8.185], [6.037, 2.273, 5.652], [2.039, 2.406, 6.148], [8.977, 3.139, 7.922], [6.831, 1.205, 8.251], [0.847, 0.068, 11.363], [0.237, 0.528, 5.818], [6.647, 10.227, 7.63], [4.456, 2.57, 5.512], [3.451, 2.866, 6.767], [7.752, 9.253, 11.094], [1.895, 8.942, 5.675], [1.734, 4.659, 11.077], [9.952, 2.892, 6.639], [6.951, 3.549, 5.141], [3.434, 4.455, 7.049], [9.718, 8.455, 5.524], [8.378, 7.651, 6.059], [4.146, 2.49, 10.962], [1.828, 3.345, 10.131], [3.227, 8.516, 6.53], [8.116, 0.352, 11.145], [0.196, 4.979, 11.286], [2.218, 0.37, 12.1], [3.613, 6.975, 6.202], [6.277, 1.955, 12.387], [4.89, 5.759, 11.195], [6.135, 9.835, 6.132], [8.78, 5.939, 9.844], [0.512, 7.299, 8.968], [10.326, 10.063, 12.536], [0.296, 9.447, 7.73], [5.799, 5.492, 6.507], [4.997, 5.512, 12.786], [1.175, 9.531, 10.183], [1.511, 0.222, 22.329], [5.345, 8.977, 21.85], [1.118, 7.228, 20.014], [0.142, 0.226, 23.802], [2.969, 4.138, 15.589], [9.348, 1.972, 23.43], [1.51, 7.223, 22.328], [9.348, 8.971, 23.432], [1.471, 7.197, 14.216], [7.879, 0.507, 16.408], [4.367, 2.842, 17.678], [5.845, 7.912, 15.174], [5.391, 7.226, 23.808], [1.864, 5.255, 14.309], [8.202, 0.222, 23.858], [5.098, 5.529, 19.727], [2.622, 1.972, 22.046], [10.348, 5.397, 19.735], [3.981, 3.637, 20.046], [6.628, 0.181, 20.201], [0.143, 7.225, 23.803], [8.202, 3.723, 23.857], [4.095, 8.971, 23.433], [6.759, 7.223, 22.334], [8.962, 6.865, 20.165], [0.095, 5.478, 21.845], [1.566, 8.581, 15.583], [7.87, 1.973, 22.046], [1.252, 0.216, 20.251], [9.035, 5.679, 17.974], [7.715, 3.887, 18.413], [1.51, 3.723, 22.329], [5.107, 9.103, 19.766], [8.202, 7.222, 23.859], [5.391, 0.224, 23.807], [7.871, 5.474, 22.045], [8.542, 1.534, 13.848], [5.243, 1.991, 19.649], [7.873, 8.972, 22.046], [5.391, 3.724, 23.808], [4.094, 5.472, 23.434], [1.237, 5.262, 18.261], [1.281, 3.763, 20.264], [4.095, 1.971, 23.435], [7.707, 10.456, 18.341], [2.788, 9.814, 14.534], [0.096, 8.977, 21.846], [5.344, 5.477, 21.851], [4.198, 0.317, 19.39], [0.142, 3.724, 23.801], [2.95, 3.723, 23.857], [6.444, 8.829, 18.284], [9.451, 0.475, 19.192], [0.237, 1.932, 19.692], [6.872, 1.978, 18.367], [6.76, 0.222, 22.335], [3.888, 7.489, 19.578], [9.322, 3.569, 19.544], [3.734, 5.442, 18.208], [2.95, 0.222, 23.857], [2.353, 7.017, 18.272], [0.095, 1.977, 21.844], [2.624, 8.973, 22.042], [0.613, 7.063, 16.661], [9.347, 5.472, 23.431], [6.759, 3.723, 22.334], [5.344, 1.978, 21.85], [2.595, 3.718, 18.565], [6.41, 7.235, 20.256], [2.949, 7.222, 23.856], [0.21, 9.133, 19.495], [2.622, 5.473, 22.044], [6.502, 3.82, 20.158], [1.529, 8.938, 17.995], [9.806, 5.923, 16.216], [6.603, 5.633, 18.362], [4.627, 3.634, 16.067], [3.943, 6.28, 13.815], [8.957, 8.691, 18.414], [2.278, 4.443, 12.567], [4.697, 6.837, 15.423], [3.338, 7.511, 16.388], [0.707, 1.503, 14.213], [7.983, 1.926, 12.028], [5.877, 2.493, 15.336], [5.396, 5.366, 15.998], [1.38, 2.211, 18.157], [7.845, 7.072, 13.571], [10.085, 0.41, 14.081], [8.621, 6.855, 15.215], [7.796, 7.204, 18.877], [7.607, 2.042, 15.567], [0.135, 4.76, 15.116], [10.396, 9.735, 15.284], [8.385, 3.653, 11.456], [8.27, 3.423, 16.496], [6.406, 6.026, 13.306]]}, "structure_after_r2SCAN": {"cell_angstrom": [10.5, 10.5, 29.0], "elements": "O O Si Si O O O O O Si O O O Si Si Si O O Si O Si O O Si O Si O Si O O O O O O O Si Si O Si O Si Si Si O O O Si Si O Si O O O O Si O O Si O O O O O O Si O O O O O Si O Hf O O O O Hf Hf Hf O O O O O Hf O Hf O Hf O O O O Hf Hf O O Hf O O O Hf Hf Hf O O O O Hf O O Hf O O Hf Hf O O O O O O O O Hf O Hf O O O O Hf O O O Hf Hf O Hf O O Hf O O O Ti O Ti O O O V O O Ti O O O Ti V O Ti Ti O O O O O", "tags": "0101110001010011111010110011101101100000001000010100000110111011010100112212122211112121211122221212111212221122211211221221111211121221222112121111111111111111111111111", "positions_angstrom": [[4.548, 9.423, 6.182], [9.899, 3.491, 9.205], [1.286, 8.733, 8.792], [0.629, 2.516, 9.637], [4.068, 1.616, 13.514], [4.034, 0.024, 9.89], [8.358, 1.677, 8.353], [8.595, 7.397, 7.646], [8.01, 4.345, 7.458], [3.969, 6.493, 10.104], [7.079, 8.586, 5.693], [0.267, 1.513, 10.854], [4.397, 6.359, 8.569], [4.321, 5.8, 7.073], [4.761, 9.403, 10.836], [3.455, 0.12, 13.223], [8.831, 8.532, 10.036], [9.148, 6.306, 12.381], [9.239, 5.162, 11.222], [0.946, 1.65, 8.335], [9.339, 7.294, 9.104], [2.76, 8.645, 8.104], [6.03, 1.525, 9.582], [4.896, 2.454, 12.413], [8.089, 6.135, 5.467], [7.242, 4.876, 6.113], [6.324, 9.198, 10.492], [4.403, 1.578, 9.607], [4.605, 9.81, 12.395], [6.336, 0.711, 5.211], [3.991, 8.015, 10.586], [2.487, 5.92, 10.278], [6.229, 2.314, 7.25], [7.881, 8.746, 12.576], [5.065, 3.91, 13.114], [0.662, 1.818, 6.724], [0.393, 9.435, 6.117], [3.767, 2.085, 8.185], [6.037, 2.273, 5.652], [2.039, 2.406, 6.148], [8.977, 3.139, 7.922], [6.831, 1.205, 8.251], [0.884, 0.092, 11.41], [0.237, 0.528, 5.818], [6.647, 10.227, 7.63], [4.456, 2.57, 5.512], [3.451, 2.866, 6.767], [7.85, 9.334, 11.055], [1.895, 8.942, 5.675], [1.848, 4.661, 11.045], [9.952, 2.892, 6.639], [6.951, 3.549, 5.141], [3.434, 4.455, 7.049], [9.718, 8.455, 5.524], [8.378, 7.651, 6.059], [4.173, 2.469, 10.957], [1.911, 3.39, 10.039], [3.227, 8.516, 6.53], [8.26, 0.41, 11.028], [0.3, 4.841, 11.32], [2.274, 0.371, 12.154], [3.613, 6.975, 6.202], [6.389, 1.891, 12.252], [4.955, 5.604, 11.043], [6.135, 9.835, 6.132], [8.874, 5.916, 9.82], [0.512, 7.299, 8.968], [10.342, 10.144, 12.575], [0.296, 9.447, 7.73], [5.799, 5.492, 6.507], [5.278, 5.44, 12.602], [1.189, 9.56, 10.19], [2.075, 0.127, 21.883], [5.91, 8.881, 21.404], [1.749, 7.121, 19.685], [0.706, 0.13, 23.356], [3.233, 4.13, 15.52], [9.912, 1.876, 22.983], [2.074, 7.127, 21.882], [9.912, 8.875, 22.986], [1.896, 7.29, 13.691], [8.736, 0.416, 15.869], [4.877, 2.737, 17.205], [6.358, 7.782, 14.961], [5.955, 7.13, 23.362], [2.134, 5.371, 14.2], [8.767, 0.126, 23.411], [5.644, 5.444, 19.293], [3.187, 1.877, 21.599], [10.904, 5.296, 19.345], [4.541, 3.502, 19.559], [7.196, 0.161, 19.687], [0.707, 7.129, 23.356], [8.766, 3.627, 23.41], [4.659, 8.875, 22.987], [7.323, 7.127, 21.888], [9.671, 7.031, 19.708], [0.66, 5.382, 21.399], [1.868, 8.453, 15.278], [8.435, 1.877, 21.6], [1.755, 0.046, 19.788], [9.564, 5.601, 17.704], [8.275, 3.856, 18.005], [2.074, 3.627, 21.882], [5.692, 9.048, 19.322], [8.766, 7.126, 23.413], [5.955, 0.128, 23.36], [8.436, 5.378, 21.599], [8.73, 1.684, 13.684], [5.788, 1.905, 19.137], [8.437, 8.876, 21.6], [5.955, 3.628, 23.362], [4.659, 5.376, 22.988], [1.784, 5.197, 17.929], [1.84, 3.625, 19.821], [4.66, 1.875, 22.989], [8.295, 10.367, 17.814], [3.019, 9.886, 14.559], [0.66, 8.881, 21.399], [5.909, 5.381, 21.405], [4.741, 0.236, 18.947], [0.706, 3.628, 23.354], [3.514, 3.628, 23.41], [6.996, 8.762, 17.823], [9.94, 0.35, 18.82], [0.794, 1.792, 19.254], [7.452, 1.904, 17.636], [7.324, 0.126, 21.888], [4.489, 7.43, 19.155], [9.879, 3.457, 19.113], [4.277, 5.365, 17.848], [3.515, 0.126, 23.411], [2.909, 6.918, 17.943], [0.66, 1.882, 21.397], [3.188, 8.877, 21.596], [1.157, 6.551, 15.993], [9.911, 5.376, 22.984], [7.323, 3.627, 21.888], [5.908, 1.882, 21.404], [3.11, 3.618, 18.066], [7.016, 7.17, 19.817], [3.514, 7.126, 23.409], [0.607, 8.936, 19.144], [3.187, 5.377, 21.598], [7.063, 3.661, 19.685], [1.814, 8.645, 17.53], [10.082, 5.647, 15.779], [7.139, 5.577, 17.955], [4.956, 3.51, 15.571], [4.313, 6.295, 13.644], [9.473, 8.626, 17.851], [2.534, 4.486, 12.486], [5.15, 6.73, 15.174], [3.81, 7.438, 16.063], [0.755, 1.22, 14.618], [8.13, 1.981, 11.955], [6.329, 2.358, 15.011], [5.795, 5.19, 15.64], [1.882, 2.116, 17.692], [8.011, 7.139, 13.461], [10.085, 0.218, 14.286], [8.882, 6.751, 15.072], [8.371, 7.164, 18.437], [8.006, 2.11, 15.434], [0.323, 4.622, 14.505], [10.53, 9.232, 15.041], [8.413, 3.776, 11.495], [8.75, 3.644, 16.046], [6.726, 5.941, 12.968]]}, "run_times": ["melt and quench of 2 cells with the learned potential PET-MAD, 64 runs (169 atoms): 1,965 to 6,290 s each on 4 vCPUs (AMD EPYC, Intel Xeon).", "r²SCAN relaxation, 128 runs (169 atoms): 113 to 1,026 s each on 16 vCPUs (AMD EPYC, Intel Xeon).", "HSE06 single point, 4 runs (169 atoms): 698 to 1,092 s each on 16 vCPUs (AMD EPYC, Intel Xeon)."]}